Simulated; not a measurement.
{"formula": "Ba3Sb2O6", "space_group": "C2/m", "property": "band gap", "method": {"name": "HSE06, without phonons or spin–orbit coupling, but for the values that name the coupling", "program": "dft", "known_error": "In our tests on 31 oxides and halides of Zn, Cd, Ga, In, Ge, Sn or Sb, HSE06's gap was nearly always narrower than the measured one, by 0.55 eV on average."}, "notes": ["The change that spin–orbit coupling makes to the gap is from HSE06 made self-consistent with it.", "Coordinates of k are in the reciprocal axes of the conventional cell."], "caution": "The crystal's structure or ground state is in some doubt; see the notes after the results.", "structure": {"cell": {"a": 6.326, "b": 6.496, "c": 10.371, "beta": 104.54}, "sites": [["Ba", "2a", 0, 0, 0], ["Ba", "4i", 0.1782, 0, 0.3623], ["Sb", "4i", 0.3971, 0, 0.8126], ["O", "4i", 0.2745, 0, 0.6165], ["O", "8j", 0.1127, 0.2784, 0.8079]], "relaxed_in": "r²SCAN", "starting_structure": "a calculated one from the Alexandria database"}, "values": {"band_gap_eV": 2.04, "gap_type": "direct", "valence_top_at": "zone-boundary point k = (0, 1, 0)", "conduction_bottom_at": "zone-boundary point k = (0, 1, 0)", "least_direct_gap_eV": 2.04, "band_gap_with_spin_orbit_eV": 2.04, "least_direct_gap_with_spin_orbit_eV": 2.04}, "ground_state": {"method": "r²SCAN", "program": "dft", "energy_above_hull_meV_per_atom": 94, "band_gap_eV": 1.57, "band_gap_with_spin_orbit_eV": 1.57, "magnetic_order": "none"}, "notes_on_the_results": {"notes": ["The remaining notes are on the crystal's structure and ground state.", "The crystal lies 94 meV per atom above another structure of this formula, a measured one (COD 7222747) in space group P-1."]}, "run_times": {"this_property": ["HSE06 single point with band energies, 2 runs (11 atoms, bands at 1 k-point): 10 s (30 k-points) and 18 s (48 k-points) on 16 vCPUs (Intel Xeon).", "HSE06+SOC single point with band energies (11 atoms, 30 k-points, bands at 1 k-point): 50 s on 16 vCPUs (AMD EPYC).", "Together these used 21 vCPU-minutes."]}}